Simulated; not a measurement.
{"formula": "LuVO4", "space_group": "I4_1/amd", "property": "the electronic and static permittivities, Born charges and optical vibrations at Γ", "method": {"name": "the dielectric response, starting from the crystal as relaxed in HSE06", "program": "our DFT code", "run_in": "HSE06", "as_run": ["Our DFT code calculated the response to a field and the vibrations at Γ by perturbation theory in HSE06, for the relaxed crystal. The force constants come from a coarser k-mesh than usual, and are corrected by the change that r²SCAN shows between the two."], "by_quantity": ["birefringence: HSE06, of the electrons alone, at long wavelengths; in size", "refractive index: HSE06, of the electrons alone, at long wavelengths"], "in_general": "Perturbation theory gives the electronic permittivity and, except in most magnets, the Born charges. Where it can't take the ground state's functional, another stands in. Harmonic vibrations give the ions' part. Against measurements, r²SCAN's electronic permittivity was typically 5% off (HSE06's 2%), at worst 31% high or 66% low, and the top frequency 3%. Across 120 crystals, r²SCAN's static permittivity was typically 4% off below 20, and 21% above. Our DFT code gives the electrons' response and force constants. A repeat uses VASP. Our own scripts take slopes where runs give only forces or Berry phases, impose symmetry and sum rules, find the modes, and apply Gonze and Lee's formulas."}, "notes": ["Our DFT code calculated the response to a field and the vibrations at Γ by perturbation theory in HSE06, for the relaxed crystal. The force constants come from a coarser k-mesh than usual, and are corrected by the change that r²SCAN shows between the two."], "structure": {"origin_choice": 2, "cell": {"a": 7.035, "c": 6.21}, "sites": [["Lu", "4a", 0, 0.75, 0.125], ["V", "4b", 0, 0.25, 0.375], ["O", "16h", 0, 0.0647, 0.2009]], "relaxed_in": "HSE06", "starting_structure": "a measured one from the Crystallography Open Database"}, "values": {"electronic_permittivity": 3.83, "static_permittivity": 11.8, "refractive_index": 1.958, "birefringence": 0.168, "lowest_optical_vibration_at_Γ_in_cm⁻¹": 105, "highest_vibration_at_Γ_without_the_longitudinal_shift_in_cm⁻¹": 945, "highest_vibration_at_Γ_with_the_longitudinal_shift_in_cm⁻¹": 995}, "notes_on_the_results": {"notes": ["Electronic permittivity ε∞, with the ions held: 3.61 in the plane of a and b and 4.28 along c, with a mean of 3.83. Well below the gap and above the vibrations, the mean gives a refractive index of 1.958, and the birefringence is 0.168, with the higher index for a field along c.", "Born charges in e, as means over directions: Lu +4.30, V +4.03 (principal values +3.57, +3.57 and +4.93), O −2.08 (principal values −3.95, −1.48 and −0.83).", "Static permittivity, with the ions free and the cell held: 9.50 in the plane of a and b and 16.5 along c, with a mean of 11.8. Of the 8.01 that the ions add to the mean, 3.48 comes from the vibration at 186 cm⁻¹ (kinetic energy 50% O, 37% Lu and 12% V), 2.55 from that at 177 cm⁻¹ (35% Lu, 33% O and 31% V) and 0.99 from that at 805 cm⁻¹ (67% O and 33% V). The polar vibrations' mean frequency, weighted by what each adds and taken over inverse squares, is 205 cm⁻¹.", "Optical vibrations at Γ, without the longitudinal shift, run from 105 to 945 cm⁻¹, and number 33. The lowest one's kinetic energy is 87% Lu, and the highest one's 100% O. With the field that a long polar wave brings, the highest frequency in any direction is 995 cm⁻¹, and that vibration's kinetic energy is 66% O and 34% V."]}, "run_times": {"this_calculation": ["Our DFT code, HSE06 DFPT Γ-point phonons with their ground state (12 atoms, 32 k-points): 1.7 min on 16 vCPUs (AMD EPYC).", "Our DFT code, r²SCAN DFPT Γ-point phonons with their ground state, 2 runs (12 atoms): 43 s (32 k-points) and 63 s (4×4×4 k-mesh) on 4 vCPUs (Intel Xeon Platinum 8488C).", "Our DFT code, HSE06 single point (12 atoms, 3×3×3 k-mesh): 25 s on 16 vCPUs (AMD EPYC).", "Our DFT code, HSE06 DFPT permittivity and Born charges with their ground state (12 atoms, 3×3×3 k-mesh): 4.3 min on 16 vCPUs (AMD EPYC).", "Together these used 1.8 vCPU-hours."]}}